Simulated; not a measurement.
{"formula": "Hg2SeS", "space_group": "P3m1", "property": "optical response and colour of a metal", "method": {"name": "r²SCAN+rVV10", "program": "dft", "known_error": "In our tests on 21 metals, its reflectance near 633 nm missed the measured one by 4 percentage points in the median, but by 19 to 28 in copper, TiN and AuAl₂, and in an earlier test by 38 in VN."}, "notes": ["The spectrum is that of independent particles, without local fields or spin–orbit coupling. The free electrons' damping isn't calculated, but taken as 0.1 eV. The transitions between bands are smeared by 0.1 eV, and their lifetimes, which would smooth peaks and dips, are left out.", "A reflectance is a flat surface's at normal incidence, and the colour is that of its mirror reflection in daylight. They and ε are means over polarisations. The film is free-standing and has that mean ε, and the sunlight is AM1.5G. The sphere is far smaller than the wavelength, and a value for a range is a mean over photon energy."], "caution": "Some of these results are doubtful; see the notes after them.", "structure": {"cell": {"a": 4.251, "c": 6.971}, "sites": [["Hg", "1a", 0, 0, 0], ["Hg", "1b", "1/3", "2/3", 0.4777], ["Se", "1a", 0, 0, 0.6174], ["S", "1b", "1/3", "2/3", 0.1117]], "relaxed_in": "r²SCAN+rVV10", "starting_structure": "a calculated one from the Alexandria database"}, "values": {"unscreened_plasma_energy_of_free_electrons_eV": null, "polarisation_of_plasmon_and_onset": "none, as they are those of the mean ε", "lowest_plasmon_eV": null, "interband_onset_eV": null, "reflectance_percent": {"450 nm": 29, "550 nm": 27, "633 nm": 27, "650 nm": 27}, "permittivity_at_633_nm": {"ε1": 9.0, "ε2": 3.6}, "interband_ε2": {"0.5 eV": 4.0, "0.75 eV": 3.6, "1 eV": 3.2, "1.25 eV": 3.0, "1.5 eV": 3.0, "2 eV": 3.8, "3 eV": 5.7, "5 eV": 4.7}, "colour_CIELAB": {"L*": 59, "a*": 1, "b*": -2, "C*": 2}, "sunlight_absorbed_by_an_opaque_piece_percent": 73, "daylight_through_a_10_nm_film_percent": 59, "width_of_hyperbolic_range_eV": 0.0, "absorption_of_a_small_sphere_in_water_um2_per_um3": {"400 to 700 nm": 7.3, "700 to 1350 nm": 2.8}, "mean_interband_ε2_from_800_to_2500_nm": 3.3}, "ground_state": {"method": "r²SCAN+rVV10", "program": "dft", "energy_above_hull_meV_per_atom": 43, "magnetic_order": "none"}, "notes_on_the_results": {"notes": ["In this method it is a semimetal, whose few free carriers depend on how the Fermi level is smeared. Their plasma energy comes out about 0.2 eV (0.2 across c and 0.1 along c), which is too rough to count as a value, and the plasmon gets none either.", "Up to 8 eV, the mean ε₂ of the transitions between bands has local peaks of 8.2 at 3.6 eV and 9.7 at 6.5 eV. It is already over 1 at 0.3 eV, the lowest energy that is looked at, so no onset is given.", "At 633 nm, depending on the polarisation, it reflects 28% across c and 26% along c, a contrast of 2 points.", "Between 0.5 and 5 eV, a small sphere of it in water absorbs with its most prominent peak at 4.91 eV, where its cross-section for each volume is 49 μm² per μm³ and ε is 0.48 + 4.4i for the polarisation that absorbs most. The sphere's plasmon needs ε₁ near −3.5 and a small ε₂.", "From 6.69 eV to 7.08 eV, ε₁ is negative for one polarisation and positive for another, and that is the widest of several such stretches. But to count as hyperbolic it has to be larger in size than ε₂ in both, and no such range is 0.05 eV wide. Within that stretch it comes nearest at 6.92 eV, where ε is 0.81 + 6.0i across c and −0.77 + 5.8i along c.", "The remaining notes are on the crystal's structure and ground state.", "Another structure of this formula, one from the Materials Project in space group P-4m2, lies 5 meV per atom below the crystal.", "The ground state's bands, in r²SCAN+rVV10, touch or overlap only slightly, and that functional can close a real gap."]}, "run_times": {"this_property": ["r²SCAN+rVV10 single point with independent-particle optics (4 atoms, 700 k-points, 31 empty bands): 34 min on 4 vCPUs (Intel Xeon)."]}}